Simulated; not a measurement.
{"material": "amorphous Zn₅₄Ga₄₆ oxide", "family": "amorphous oxide semiconductors", "design": {"base": "Zn", "second": "Ga", "second_percent": 46, "third": null, "third_percent": 0, "fourth": null, "fourth_percent": 0}, "nominal_atomic_percent": {"Ga": 20.63, "O": 55.16, "Zn": 24.22}, "method": "One cell of this glass, which learned potentials quenched from the melt and DFT then relaxed. One cell's values scatter about the glass's. Springs kept the hot anions from pairing. So fast a quench leaves more disorder than a real glass has, and the composition may really crystallise or unmix. VASP then calculated the cells in r²SCAN+rVV10 at one k-point, without spin. A cell counts as relaxed if no force is over 0.15 eV/Å. A learned potential proposes how the ions follow a strain or a field, and directions in which it slides are pinned. That can leave one cell's modulus a fifth too high. The moduli are Voigt's averages, an upper bound. Neighbours are counted within 1.32 times the cation's usual distance to its three nearest anions, and their means are over the cations. The mean bond length averages each kind of bond's median. The formation energy is from the elements' crystals and molecules, whose runs had their own cutoff and k-meshes, with no correction. The electrons' responses are plain r²SCAN's. ε∞ is from our DFT code, by perturbation theory on a 3×3×3 mesh, with the cells as VASP had relaxed them. The ions' part of κ is VASP's, with Born charges from a finite field at one k-point. The spectrum is VASP's, of independent electrons on a 3×3×3 mesh, with the empty bands raised by HSE06's shift. Tauc's line is fitted where α is 30,000 to 200,000 per cm, and no gap is given where it ends well below the cells' lowest transitions. The index is at 633 nm, from our DFT code's ε∞, with that spectrum's dispersion.", "check_against_measurements": {"summary": "Against measurements on dense films and bulk glasses of oxides and oxynitrides, this method's mean error, and its root-mean-square error in a change, were: density 1% low and 5% (45 cases); Young's modulus 18% low and 21% (29 cases); index 1% high and 3% (34 cases); dielectric constant κ 3% low and 37% (76 cases); Tauc gap 13% low and 23% (31 cases, and 1 with no value). Over amorphous materials of all sorts, they were 1% high and 2% for 50 bond lengths, and 1% high and 13% for 53 coordination numbers. No formation energy or thermal conductivity was compared. Those cases had ε∞ from VASP's finite field at one k-point, so the index and κ with our DFT code's ε∞ haven't been compared with measurements.", "properties": {"density": {"bar": "met", "least_change_taken_as_resolved": "12%"}, "Young's modulus": {"bar": "missed, with an error in a change of 21% (23% among films), against a bar of 11% and 64% for predicting no change", "least_change_taken_as_resolved": "26%"}, "refractive index": {"bar": "missed, with an error in a change of 4.1% among films, against a bar of 3.5% and 19% for predicting no change", "least_change_taken_as_resolved": "7%"}, "dielectric constant κ": {"bar": "missed, with an error in a change of 37% (45% among films), against a bar of 15% and 90% for predicting no change", "least_change_taken_as_resolved": "57%"}, "mean bond length": {"bar": "missed, with an error in a change of 2.7% among films, against a bar of 2% and 22% for predicting no change", "least_change_taken_as_resolved": "4%"}, "mean coordination number": {"bar": "missed, with an error in a change of 13% (15% among films), against a bar of 10% and 69% for predicting no change", "least_change_taken_as_resolved": "17%"}}}, "atoms_in_the_cell": {"Ga": 20, "O": 54, "Zn": 24}, "density_g_per_cm3": 5.416, "youngs_modulus_gpa": 102.099, "mean_coordination": 4.273, "mean_bond_length_angstrom": 1.933, "formation_energy_ev_per_atom": -1.778, "static_dielectric_constant": 12.261, "refractive_index": 2.006, "bulk_modulus_gpa": 93.806, "shear_modulus_gpa": 38.715, "electronic_dielectric_constant": 3.866, "hse06_gap_between_levels_at_gamma_ev": 2.946, "failures": [], "structure_from_the_learned_potential": {"cubic_cell_side_angstrom": 10.636, "positions_angstrom": {"Ga": [[2.041, 9.131, 5.768], [2.211, 4.077, 4.089], [5.234, 5.772, 3.486], [7.015, 0.832, 4.269], [2.195, 9.435, 2.992], [10.304, 2.399, 4.869], [1.934, 1.439, 2.62], [10.373, 5.969, 2.52], [8.108, 4.812, 8.925], [0.161, 6.881, 5.012], [2.135, 3.115, 7.431], [9.169, 0.059, 6.671], [7.648, 2.91, 6.523], [6.158, 6.115, 6.777], [4.43, 0.952, 8.314], [9.2, 7.007, 0.048], [4.551, 0.456, 0.876], [0.1, 3.365, 1.414], [1.755, 1.054, 10.168], [8.332, 8.021, 7.82]], "O": [[9.062, 8.867, 6.334], [9.366, 4.489, 2.129], [6.336, 4.602, 2.567], [8.296, 10.223, 0.484], [0.646, 2.854, 3.35], [0.649, 3.152, 6.25], [10.403, 7.452, 1.361], [5.644, 10.306, 4.779], [5.474, 1.991, 1.27], [6.353, 4.045, 7.111], [2.748, 10.312, 4.607], [2.911, 4.266, 5.838], [6.495, 7.778, 5.829], [6.104, 1.283, 9.046], [9.282, 0.479, 8.404], [1.872, 6.994, 9.698], [0.781, 8.55, 4.499], [4.448, 10.043, 7.369], [6.78, 4.432, 10.077], [8.118, 1.792, 3.128], [2.663, 7.98, 1.934], [0.981, 10.051, 10.395], [7.754, 6.25, 7.76], [5.257, 5.45, 5.271], [5.718, 2.332, 4.564], [5.477, 7.513, 2.963], [3.136, 2.395, 3.708], [8.814, 3.57, 5.166], [6.977, 9.11, 8.296], [1.102, 4.992, 1.173], [9.628, 8.098, 9.179], [7.607, 1.066, 6.133], [1.622, 2.236, 0.973], [1.825, 8.93, 7.528], [7.532, 7.223, 0.741], [3.409, 7.83, 5.519], [9.629, 5.423, 9.802], [5.601, 9.574, 0.712], [8.07, 9.643, 3.497], [3.268, 0.125, 2.098], [10.209, 0.621, 5.261], [4.56, 6.564, 7.775], [1.051, 5.625, 3.91], [3.569, 0.756, 9.94], [1.213, 1.996, 8.693], [0.754, 10.588, 2.648], [9.265, 6.719, 4.003], [2.336, 4.529, 8.639], [3.723, 2.096, 7.033], [8.902, 3.476, 7.896], [4.419, 6.21, 0.447], [3.629, 4.893, 3.033], [9.595, 2.382, 0.284], [0.121, 6.357, 6.756]], "Zn": [[4.831, 3.502, 5.964], [0.963, 5.175, 9.834], [9.809, 9.995, 9.879], [6.861, 10.256, 9.779], [4.573, 8.023, 1.247], [4.995, 8.469, 4.576], [7.991, 3.799, 3.28], [9.986, 9.958, 3.758], [7.396, 8.915, 1.743], [2.785, 5.872, 1.584], [9.949, 2.187, 9.002], [8.582, 1.218, 1.402], [4.928, 3.018, 2.83], [0.712, 7.543, 8.221], [6.189, 2.704, 10.283], [6.212, 9.72, 6.647], [3.598, 5.864, 9.339], [10.087, 4.59, 6.675], [8.029, 8.042, 4.674], [3.733, 8.344, 7.731], [6.351, 5.678, 0.845], [3.408, 6.046, 6.095], [4.097, 1.022, 4.969], [1.376, 8.304, 0.437]]}}, "structure_relaxed_by_dft": {"cubic_cell_side_angstrom": 10.548, "positions_angstrom": {"Ga": [[2.061, 9.078, 5.733], [2.04, 3.956, 4.246], [5.176, 5.756, 3.475], [6.973, 0.796, 4.298], [2.118, 9.349, 2.965], [9.996, 2.294, 4.595], [1.847, 1.451, 2.515], [10.285, 5.969, 2.49], [8.112, 4.751, 8.84], [0.182, 6.862, 4.966], [2.137, 3.072, 7.253], [9.14, 0.027, 6.652], [7.574, 2.875, 6.521], [6.103, 6.06, 6.775], [4.439, 0.901, 8.21], [9.141, 6.937, 0.076], [4.534, 0.471, 0.889], [0.066, 3.415, 1.329], [1.783, 1.114, 9.978], [8.243, 7.96, 7.786]], "O": [[9.008, 8.748, 6.292], [9.22, 4.547, 2.033], [6.267, 4.574, 2.547], [8.268, 10.152, 0.56], [0.521, 2.814, 3.157], [0.77, 3.166, 5.799], [10.369, 7.467, 1.339], [5.541, 10.241, 4.869], [5.511, 1.968, 1.328], [6.285, 3.991, 7.155], [2.722, 10.246, 4.54], [2.975, 4.258, 5.892], [6.398, 7.706, 5.793], [6.13, 1.31, 8.883], [9.126, 0.406, 8.411], [2.072, 7.081, 9.435], [0.776, 8.513, 4.395], [4.244, 9.766, 7.526], [6.767, 4.395, 9.984], [8.298, 1.8, 3.288], [2.664, 7.901, 1.904], [1.085, 9.989, 10.242], [7.752, 6.177, 7.673], [5.288, 5.377, 5.239], [5.718, 2.32, 4.472], [5.478, 7.493, 2.922], [3.016, 2.369, 3.695], [8.688, 3.625, 5.141], [6.855, 8.969, 8.309], [1.096, 5.033, 1.102], [9.547, 8.048, 9.141], [7.604, 1.061, 6.109], [1.604, 2.288, 0.853], [1.583, 8.94, 7.432], [7.48, 7.169, 0.755], [3.285, 7.725, 5.308], [9.642, 5.389, 9.698], [5.568, 9.502, 0.684], [7.92, 9.625, 3.512], [3.188, 0.133, 2.035], [10.185, 0.587, 5.25], [4.513, 6.53, 7.745], [1.023, 5.562, 3.872], [3.61, 0.911, 9.857], [1.162, 1.933, 8.434], [0.663, 10.504, 2.546], [9.173, 6.703, 3.963], [2.409, 4.366, 8.627], [3.72, 1.972, 6.869], [8.919, 3.429, 7.795], [4.394, 6.09, 0.487], [3.583, 4.82, 3.107], [9.446, 2.392, 0.27], [0.195, 6.225, 6.676]], "Zn": [[4.85, 3.476, 5.893], [1.057, 5.168, 9.684], [9.791, 9.909, 9.901], [6.935, 10.254, 9.674], [4.555, 7.942, 1.177], [4.883, 8.451, 4.501], [7.901, 3.859, 3.27], [9.878, 9.841, 3.752], [7.273, 8.85, 1.754], [2.756, 5.82, 1.696], [9.838, 2.118, 8.945], [8.633, 1.189, 1.52], [4.794, 3.047, 2.807], [0.597, 7.468, 8.106], [6.169, 2.663, 10.217], [5.948, 9.445, 6.694], [3.751, 5.613, 9.279], [10.02, 4.492, 6.452], [7.91, 7.973, 4.65], [3.33, 8.235, 8.197], [6.34, 5.611, 0.858], [3.419, 6.058, 6.096], [4.018, 1.063, 4.939], [1.444, 8.24, 0.383]]}}, "run_times": ["melt and quench on the learned potential PET-MAD-S 1.6, 6 runs (96 to 98 atoms): 5,870 to 8,050 s each on 4 vCPUs (AMD EPYC).", "r²SCAN response to a field in our DFT code, 4 runs (96 to 98 atoms): 24 to 33 s each on one H100."]}